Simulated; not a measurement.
{"formula": "PdGa12Al6", "space_group": "R-3", "property": "plasma frequency and Fermi velocity", "method": {"name": "r²SCAN", "program": "The DFT code and BoltzTraP2 26.3.1", "known_error": "In our tests on 28 metals, its plasma frequencies missed the measured ones by 13% in the median and were mostly too high, most of all in the magnets Fe and FeSn, at 1.7 and 2.6 times the measured."}, "notes": ["BoltzTraP2 interpolated the bands from 7346 irreducible k-points. The sums over the Fermi surface are at 300 K, without spin–orbit coupling. The plasma frequency is Drude's, unscreened. All electrons are taken to have one mean free path λ, which isn't calculated. Correlations that make electrons heavier are left out."], "values": {"plasma_frequency_eV": 4.99, "rms_fermi_velocity_1e5_m_per_s": 7.45, "resistivity_times_mean_free_path_1e-16_ohm_m2": 15.6, "lowest_plasma_frequency_eV": 4.75, "highest_plasma_frequency_eV": 5.44, "resistivity_times_mean_free_path_along_best_axis_1e-16_ohm_m2": 13.4, "resistivity_times_mean_free_path_along_worst_axis_1e-16_ohm_m2": 17.0}, "structure": {"cell": {"a": 10.777, "c": 10.334}, "sites": [["Pd", "3a", 0, 0, 0], ["Ga", "18f", 0.0543, 0.2527, 0.9343], ["Ga", "18f", 0.056, 0.2625, 0.4386], ["Al", "18f", 0.0347, 0.1655, 0.6921]], "relaxed_in": "r²SCAN", "starting_structure": "a calculated one from the Alexandria database"}, "ground_state": {"method": "r²SCAN", "program": "dft", "energy_above_hull_meV_per_atom": 137, "magnetic_order": "none"}, "notes_on_the_results": {"notes": ["The plasma frequency is 4.75 eV in the ab plane and 5.44 along c, with a root mean square of 4.99. On their own k-mesh, these sums have 0.31 states per eV and atom at the Fermi level.", "The resistivity times λ is 17.0 × 10⁻¹⁶ Ω m² in the ab plane and 13.4 along c, with a harmonic mean of 15.6."]}, "run_times": {"this_property": ["r²SCAN single point with band energies, 16 runs (19 atoms, 162 k-points): from 23 s (bands at 342 k-points) to 3.5 min (bands at 1,470 k-points) on 16 vCPUs, summing to 26 min.", "BoltzTraP2, band interpolation and Boltzmann transport, 5 runs (19 atoms): from 4 s (9 bands, 46 irreducible k-points) to 28 s (9 bands, 2,446 irreducible k-points) on 4 vCPUs (Intel Xeon), summing to 61 s.", "BoltzTraP2, band interpolation and Boltzmann transport (19 atoms, 9 bands, 7,346 irreducible k-points): 2.7 min on 32 vCPUs (AMD EPYC).", "Together these used 8.5 vCPU-hours."]}}